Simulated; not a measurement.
{"property": "binding of a point defect to a dislocation", "host": "InP", "host_structure": "zinc-blende", "dislocation": "30° Shockley partial", "burgers_vector": "1/6⟨112⟩, 2.41 Å long", "line": "⟨110⟩", "glide_plane": "{111}", "core": "In core", "form": "glide set, with its core atoms paired along the line", "defect": "Fe in place of In", "series": ["Substitutes for In, and its vacancy, at the 30° Shockley partial (In core) in InP, by defect", "Fe in place of In at the dislocations of InP, by dislocation"], "definition": "The defect's energy in the perfect crystal less that at its best place found at the core, each over the same cell without it, so that a positive value means attraction. The defect is defined by the atoms added and removed, and may take any shape. The main value has the Fermi level 65% of the way up each method's own gap, which is about as near to the middle as the clean cores stay neutral in HSE06, and on each side the charge that HSE06 makes stable there, among those found. The cores' own bands keep their filling.", "cell": "A periodic cell of 576 atoms, 16.7 Å long along the line, has two straight dislocations of opposite sign, joined by a ribbon of intrinsic stacking fault. Each lies 20 Å from the nearest other, and the cell was strained to cancel its mean stress, except along the line. The two cores are chemically unlike, and can carry opposite charges, which shifts each one's electrostatic potential. One dislocation takes the defect.", "method": "Plane-wave PAW DFT in our DFT code, at 0 K, with no vibrations or spin–orbit coupling. Every run has a cutoff of 330 eV (the middle of its fade, and below the program's default for many elements) and Gaussian smearing of 0.01 eV. r²SCAN relaxed the structures, at its own lattice. The values in HSE06 and a dielectric-dependent r²SCAN hybrid (10.3% exact exchange, which is 1/ε∞ in r²SCAN) are single points on those. Each supercell's energy follows our DFT code's search for lower electronic states, magnetic ones included. The reference is a perfect supercell of 576 atoms with the same length along the line. Forces are under 0.02 eV/Å, at the k-point (¼, ¼, ¼). Charged cells have Kumagai and Oba's correction, with r²SCAN's static permittivity (a mean of 12.7), and the two cells are aligned by the potential at the atoms farthest from the cores. A charge counts only where our own test finds its carriers bound to the defect, and not spread through the cell or along a core. A carrier that only a hybrid's own relaxation would trap is missed.", "search": "At the core the learned potential PET-OMat made 62 relaxations, from unlike sites and from random leaps. At each charge of the main search another learned potential relaxed 42 starts. DFT relaxed 22 structures: the lowest of those and some sites picked for their strain or bonding, and at other charges its own lowest, and some for their likeness to the crystal's best. The perfect crystal was searched likewise, with 3 in DFT.", "known_errors": "This kind of calculation missed its small check against measurements. In Si, r²SCAN binds neutral O 44% and neutral B 90% more strongly than measured, and neutral Au 53% more weakly, though measurements average over sites. A weaker check of sites, mostly against images of nitride alloys, passed with 9 of 10: in eight cases in GaN, AlN and diamond (four from one experiment) r²SCAN puts the solute on the observed side of the core, as its size alone would, and in GaN it picks the dislocation that gathers more Al, but not the one that gathers more Mg. Binding energies in other hosts, and the charge levels, are unchecked. In 15 repeats, a cell with 1.8 times the atoms changed r²SCAN's binding by 0.025 eV (3%) on average, and by up to 0.08 eV (20%) for a charged dopant in GaAs. In 5, a longer line changed it by 0.016 eV (1%) on average. In 29 random cases, two searches from different seeds, one twice as wide and neither with exchanges of atoms, gave main values within 0.05 eV in 25. For a vacancy and an interstitial in SiC they differed by 0.6 and 0.7 eV (19 and 66%). In 6 cases the energy at some charge differed by over 0.1 eV, so the other charges and the levels are less sure. On 67 bindings in 14 semiconductors, r²SCAN in VASP differed by 0.024 eV (2%) on average, and at most by 0.18 eV (43%), for Cu in InP. That leaves out five in which VASP ended in another spin state, and those in which it gave no value. In 58 tests of r²SCAN, PBEsol and RPBE on small cells, these settings gave forces within 0.5% of those at 600 eV with the default cores.", "doubts": ["A charged defect's binding here includes the electrostatic potential of a charged line, which depends on the distance to the other core, and in a real crystal on its screening."], "charge": {"at_the_core": 1, "in_the_perfect_crystal": -1}, "binding_energy_eV": {"r²SCAN": 0.58, "HSE06": 0.7, "dielectric-dependent r²SCAN hybrid": 0.54}, "agreement": "All find attraction. They span 0.16 eV, or 26% of their mean size.", "by_charge": {"+3": {"r²SCAN at the core": "3 P at 2.31–2.32 Å, 4.0 μB, but not stable while the clean core is neutral, so the core itself may hold these carriers", "r²SCAN in the perfect crystal": "not calculated"}, "+2": {"r²SCAN at the core": "3 P at 2.31–2.33 Å, 5.0 μB, but not stable while the clean core is neutral, so the core itself may hold these carriers", "r²SCAN in the perfect crystal": "not calculated"}, "+1": {"r²SCAN at the core": "3 P at 2.31–2.33 Å, 4.0 μB", "r²SCAN in the perfect crystal": "leaves holes in a band"}, "0": {"r²SCAN at the core": "3 P at 2.28–2.36 Å, 3.0 μB", "r²SCAN in the perfect crystal": "4 P at 2.37–2.38 Å, 5.0 μB", "binding_eV": {"r²SCAN": 0.26, "HSE06": 0.45}}, "−1": {"r²SCAN at the core": "4 P at 2.36–2.39 Å, 4.0 μB", "r²SCAN in the perfect crystal": "4 P at 2.38–2.39 Å, 4.0 μB", "binding_eV": {"r²SCAN": -0.03, "HSE06": -0.08}}}, "charge_levels": {"about": "Transitions between the charges that count, in eV above the perfect crystal's valence edge, so with no shallow, hydrogen-like ones. HSE06 has only the charges that r²SCAN makes stable in or near its gap, at the core or in the crystal. The core's are given only within the window in which the clean core stays neutral, as judged by the clean array's bands and by opening a bond to trap two carriers.", "r²SCAN": {"crystal's_gap": 1.03, "in_the_perfect_crystal": {"0/−1": 0.71}, "window": [0.56, 1.01], "at_the_core": {"+1/0": 0.95}, "binding_eV_with_the_Fermi_level_at_the_window's_ends": [0.65, -0.03]}, "HSE06": {"crystal's_gap": 1.36, "in_the_perfect_crystal": {"0/−1": 0.62}, "window": [0.83, 1.33], "at_the_core": {"+1/−1": 1.27}, "binding_eV_with_the_Fermi_level_at_the_window's_ends": [0.8, -0.08]}}, "by_place": {"about": "r²SCAN's binding at each unlike place that it relaxed, with the charge 0 there and in the perfect crystal.", "columns": ["x from the core's middle (Å)", "y", "the clean site's volume (% over the crystal's)", "nearest atoms", "binding (eV)"], "rows": [[0.1, 0.8, 5.0, "3 P at 2.28–2.36 Å, with 3 μB, for 5 in the crystal", 0.26], [0.2, 0.8, 4.2, "3 P at 2.28–2.36 Å, with 3 μB, for 5 in the crystal", 0.25], [-1.1, 4.0, -1.8, "4 P at 2.32–2.37 Å", 0.24], [-3.2, 0.6, -0.6, "4 P at 2.36–2.38 Å", 0.2], [-1.1, 4.1, -4.1, "4 P at 2.34–2.37 Å", 0.12], [-10.2, -9.7, 0.1, "4 P at 2.37–2.38 Å", -0.01, "between the dislocations"]]}, "structures_in_r²SCAN": {"about": "Of the main states. Atoms are given in Å from the guest, with z along the line, and at the core y normal to {111}. The crystal's nearest neighbours are 2.56 Å apart. A Löwdin charge depends on its basis, and suits only a comparison of the two places.", "clean_core": {"period_ang": 8.35, "in_8.35_ang_of_line": {"rings_of_3_4_5_or_7_atoms": {"5": 3}, "atoms_without_their_four_usual_neighbours": {"In bonded to 1 In and 3 P": 2}}, "shortest_and_longest_bonds_ang": {"In–P": [2.51, 2.65], "In–In": [2.8, 2.8]}, "least_and_greatest_bond_angle_deg": [89, 128]}, "at_the_core": {"ang_from_the_core's_middle": 0.8, "side": "the extra half-plane's (compressed)", "clean_site's_Voronoi_volume_percent_over_the_crystal's": 5.0, "clean_site's_neighbours": {"In": 1, "P": 3}, "electron's_potential_energy_at_the_clean_site_over_the_far_atoms'_eV": 0.58, "nearest_atoms": "3 P at 2.31–2.33 Å", "ang_off_its_site": 0.67, "host_atoms_that_moved_over_0.3_bonds": 0, "Lowdin_charge_e": 0.94, "moment_added_to_the_cell_muB": 4.0, "guest's_Hirshfeld_moment_muB": 3.36, "charge_correction_eV": 0.06, "atoms": ["Fe 0.00 0.00 0.00", "P 0.02 2.31 0.04", "P -2.00 -1.06 0.48", "P 2.00 -1.07 -0.50", "In -3.24 -0.25 -1.67", "In 3.32 -0.24 1.57", "In -1.15 3.19 -2.03", "In 2.39 3.21 -0.19", "In -1.20 3.22 2.08", "In -0.02 -0.04 4.07", "In -1.86 -3.62 0.75", "In 1.86 -3.63 -0.86", "In -3.40 -0.25 2.45", "In 3.40 -0.26 -2.47", "P -2.05 -1.08 -3.78", "P 2.17 -1.15 3.70", "P -3.51 2.29 -1.86"]}, "in_the_perfect_crystal": {"nearest_atoms": "4 P at 2.38–2.39 Å", "ang_off_its_site": 0.0, "host_atoms_that_moved_over_0.3_bonds": 0, "Lowdin_charge_e": 0.98, "moment_added_to_the_cell_muB": 4.0, "guest's_Hirshfeld_moment_muB": 3.34, "charge_correction_eV": 0.05, "atoms": ["Fe 0.00 0.00 0.00", "P -2.25 -0.79 0.00", "P -0.01 2.38 0.00", "P 1.13 -0.80 -1.94", "P 1.13 -0.80 1.94", "In -2.38 -3.33 0.00", "In 2.35 3.36 0.00", "In 0.02 -0.02 -4.11", "In 0.02 -0.02 4.11", "In -3.57 -0.02 2.03", "In -1.18 3.37 2.04", "In -3.57 -0.02 -2.04", "In -1.17 3.37 -2.04", "In 3.55 -0.02 -2.08", "In 1.20 -3.34 -2.08", "In 1.20 -3.34 2.08", "In 3.55 -0.02 2.08"]}}, "run_times": ["r²SCAN relaxation of the host alone in the dipole's cell, with a search for lower electronic states, in our DFT code (576 atoms): 53 s on one H100.", "a search of a defect's sites and shapes, with the learned potential PET-OMat, 2 runs (576 atoms): 147 to 205 s each on 16 vCPUs (AMD EPYC).", "r²SCAN relaxation of the defect in the dipole's cell, with a search for lower electronic states, in our DFT code, 22 runs (576 atoms): 124 to 341 s each on one H100.", "relaxations with a learned potential, and not DFT, 8 runs (576 atoms): 6 to 11 s each on one shared H100.", "r²SCAN relaxation of the host after the guest has left, in the dipole's cell, with a search for lower electronic states, in our DFT code (576 atoms): 66 s on one H100.", "HSE06 single point of the defect in the dipole's cell, with a search for lower electronic states, in our DFT code, 4 runs (576 atoms): 599 to 941 s each on one H100.", "HSE06 single point of the host alone in the dipole's cell, with a search for lower electronic states, in our DFT code (576 atoms): 116 s on one H100.", "r²SCAN relaxation of carriers that the clean core traps, in the dipole's cell, with a search for lower electronic states, in our DFT code, 2 runs (576 atoms): 49 to 128 s each on one H200.", "HSE06 single point of carriers that the clean core traps, in the dipole's cell, with a search for lower electronic states, in our DFT code (576 atoms): 108 s on one H200.", "dielectric-dependent r²SCAN hybrid single point of the defect in the dipole's cell, with a search for lower electronic states, in our DFT code (576 atoms): 579 s on one H100.", "dielectric-dependent r²SCAN hybrid single point of the host alone in the dipole's cell, with a search for lower electronic states, in our DFT code (576 atoms): 146 s on one H200.", "r²SCAN relaxation of the host alone in the perfect supercell, with a search for lower electronic states, in our DFT code (576 atoms): 46 s on one H100.", "r²SCAN relaxation of the defect in the perfect supercell, with a search for lower electronic states, in our DFT code, 3 runs (576 atoms): 129 to 169 s each on one H100.", "HSE06 single point of the defect in the perfect supercell, with a search for lower electronic states, in our DFT code, 2 runs (576 atoms): 873 to 941 s each on one H100.", "HSE06 single point of the host alone in the perfect supercell, with a search for lower electronic states, in our DFT code (576 atoms): 111 s on one H200.", "dielectric-dependent r²SCAN hybrid single point of the defect in the perfect supercell, with a search for lower electronic states, in our DFT code (576 atoms): 758 s on one H100.", "dielectric-dependent r²SCAN hybrid single point of the host alone in the perfect supercell, with a search for lower electronic states, in our DFT code (576 atoms): 148 s on one H200."]}